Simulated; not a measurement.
{"formula": "TiV2Se4", "space_group": "C2/m", "property": "refractive index and optical absorption", "method": {"name": "r²SCAN by independent particles, moved to HSE06's gap, without excitons, local fields, phonons or spin–orbit coupling", "program": "dft", "known_error": "We have no test on magnets, and in our tests on 54 other crystals with direct gaps over 1.2 eV, it missed the refractive index measured below the gap by 3% on average."}, "notes": ["HSE06 can open a false gap in a magnetic chalcogenide, pnictide or intermetallic compound of V, Cr, Fe, Co or Ni that is really a metal, or make a real gap far too wide: in one of our tests three times the measured one.", "The onsets share the error of HSE06's gap. In our tests on 44 magnetic insulators of 3d metals, HSE06 missed the measured gap, mostly an edge of absorption, by 0.7 eV on average, and was usually too wide.", "Coordinates of k are in the reciprocal axes of the conventional cell.", "The remaining notes are on the crystal's structure and ground state.", "r²SCAN can choose the wrong magnetic order, or give one to a crystal that really has none."], "caution": "Some of these results are doubtful; see the notes after them.", "values": {"refractive_index_at_long_wavelengths": 4.67, "electronic_permittivity": 21.8, "refractive_index_at_589_nm": 2.8, "refractive_index_at_589_nm_by_polarisation": {"at 53° from a": 2.33, "along b": 2.97, "at 24° from c": 3.33}, "birefringence_at_long_wavelengths": 1.043, "birefringence_at_589_nm": 0.995, "abbe_number": null, "onset_of_direct_absorption_at_1_per_μm_eV": 0.69, "onset_above_band_gap_eV": 0.08, "onset_of_direct_absorption_at_10_per_μm_eV": 0.79, "direct_absorption_at_589_nm_per_μm": 36, "efficiency_of_an_ideal_solar_cell_0.5_μm_thick_by_direct_absorption_percent": 18.8}, "structure": {"cell": {"a": 13.368, "b": 3.697, "c": 6.417, "beta": 118.92}, "sites": [["Ti", "2a", 0, 0, 0], ["V", "4i", 0.2549, 0, 0.2817], ["Se", "4i", 0.117, 0, 0.4508], ["Se", "4i", 0.3694, 0, 0.0324]], "relaxed_in": "r²SCAN", "starting_structure": "a calculated one from the Alexandria database"}, "ground_state": {"method": "r²SCAN", "program": "dft", "energy_above_hull_meV_per_atom": 28, "magnetic_order": "antiferromagnetic"}, "notes_on_the_results": {"notes": ["Every transition is moved up by 0.45 eV, which makes the least direct gap 0.69 eV, as in HSE06. The band gap in HSE06 is 0.60 eV, and without phonons nothing is absorbed between the two.", "The transition across r²SCAN's least direct gap, at a point near k = (0.76, 0.02, −0.35), is weak: its Kane energy 2|p|²/m is 0.07 eV, as a mean over polarisations. The first transition at that point whose mean Kane energy is 1 eV or more lies 2.81 eV higher. But absorption is strong just above that gap, so the transition across the least direct gap doesn't describe the edge.", "The polarisations' onsets lie close together: their spread, from where one reaches 1 per μm to where all do, is 0.05 eV.", "Up to 8 eV, the mean ε₂, smoothed, has peaks of 22 at 1.1 eV, 10 at 3.7 eV and 8.6 at 5.3 eV.", "Light of 589 nm lies above the direct gap, so the index there is the real part of a complex one, which we haven't tested and which can change fast with the wavelength. The mean index rises by 0.2247 from 656 to 486 nm, for an Abbe number of 8.0, which doesn't count, since the crystal absorbs at or near those wavelengths.", "Sunlight (AM1.5G) offers 62.0 mA/cm² above the band gap of 0.60 eV, of which a film 500 nm thick on a mirror, with no reflection at its front, absorbs 60.9 by direct transitions. With only the radiative loss of a perfect absorber with that gap, a film's efficiency would be 18.8%. That is as uncertain as the absorption near the edge.", "The shift exceeds the gap that it corrects, so the strength of the absorption near the edge is uncertain. Where that absorption is strong, the index is uncertain too, even at long wavelengths. In a magnet one shift for all transitions is crude, and those within an ion's own shell, which colour many such crystals, are missing.", "The remaining notes are on the crystal's structure and ground state.", "Against the structure on which the magnetic orders were first compared, the lowest one's relaxation strains the crystal by up to 3.5% and shifts atoms by up to 0.12 Å.", "Calculated moments can open a gap as narrow as this crystal's in one that is really a metal, as r²SCAN's do in TaSe₂, though a real gap may also be wider."]}, "run_times": {"this_property": ["HSE06 single point with band energies, 5 runs (7 atoms, 48 k-points, spin-polarised): from 43 s (bands at 10 k-points) to 77 s (bands at 1 k-point) on 16 vCPUs (AMD EPYC), summing to 4.7 min.", "PBEsol+U single point, 2 runs (7 atoms, 30 k-points, spin-polarised): 9 to 10 s each on 4 vCPUs (AMD EPYC).", "PBEsol+U search for the lowest filling of the orbitals (7 atoms, 30 k-points, spin-polarised, light settings): 18 s on 4 vCPUs (AMD EPYC).", "HSE06 single point with band energies (7 atoms, 48 k-points, bands at 10 k-points, spin-polarised): 3.6 min on 16 vCPUs (AMD EPYC).", "r²SCAN single point with independent-particle optics, 2 runs (7 atoms, 768 k-points, spin-polarised): 96 s (1 k-point for the optics, 25 empty bands) and 14 min (43 empty bands) on 16 vCPUs (AMD EPYC).", "Together these used 6.3 vCPU-hours."]}}